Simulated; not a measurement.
{"title": "Further dissociation, on bare Ru(0001): first SiH₄ dissociates at its bond to H; and in this step the fragment gives H to the face", "sort": "further dissociation", "process": "Steps of this sort occur in chemical vapour and atomic layer deposition. These molecules and this surface are one of many combinations that were calculated for comparison, and need not be a working process.", "equation": "SiH₃* → SiH₂* + H*", "notation": "A star marks what is bound to the surface.", "surface": "bare Ru(0001), carrying the product of SiH₄ → SiH₃* + H*. Its Si atom is bonded to three Ru of the face's own", "molecules": ["SiH₄, silane"], "series": [{"series": "on several surfaces: first SiH₄ dissociates at its bond to H; and in this step the fragment gives H to the face", "what_changes": "the surface", "here": "bare Ru(0001)"}, {"series": "on bare Ru(0001): SiH₄ loses one H after another, the first as it arrives from the gas", "what_changes": "the number of ligands already lost", "here": 1}], "method": {"slab": "The slab was cut from the bulk crystal, with 4 atomic layers. The lowest 2 are held at the bulk's places. The cell has r²SCAN+rVV10's own lattice constants. For this record DFT relaxed all but the 32 held atoms of the slab's 69 (Ru₆₄SiH₄), in a periodic cell of 10.79 by 10.79 Å at 120° (1.01 nm²) that is 22.5 Å high.", "dft": "Plane-wave PAW DFT in our DFT code, with a cutoff of 510 eV (around which the plane waves fade out), a 3×3 mesh of k-points shifted from Γ by 0.5 and 0.5 of a step, Gaussian smearing of 0.2 eV and a dipole correction. Structures were converged on r²SCAN+rVV10's own forces, to 0.03 eV/Å unless a doubt says otherwise, by our optimiser, in which a learned potential only chooses the next point. Each energy is then a single point with a search for lower electronic states, magnetic ones included. The values in rev-vdW-DF2 and RPBE are such single points on r²SCAN+rVV10's structures, and not those methods' own minima or saddles. RPBE has no dispersion term, so can put a state that dispersion binds, as it does a large adsorbed molecule, far too high.", "search": "Paths were searched with the potential PET-MAD (PET-MAD-S 1.6, learned from r²SCAN without spin), with D3(BJ) added. From 9 choices of reacting atoms it relaxed 192 poses with the bonds half made, tried to climb from 26 of them to saddles, and drove the bonds from 20 other starts, and found 40 paths, repeats included. The choices were of these sorts: towards a RuH bonded to nine Ru and one Si; towards a Ru atom bonded to nine Ru. A second learned potential made 150 further searches for saddles. The path that is given began as the second potential's proposal. 7 of the lowest paths were then tried in DFT. The record gives one that runs downhill from the gas if there is one, and otherwise the lowest, preferring those without side reactions. Each saddle has a negative curvature in DFT, and was followed down on both sides. A lower path, or another reaction altogether, may exist.", "zero_point_terms": "They are harmonic, from the vibrations of 9 atoms at and around the reacting bonds, with all the others held. Each is for r²SCAN+rVV10's own states, and needn't suit a method whose value is between others.", "warnings": "The optimiser's points go through the program's interface for dynamics, which can warn of a trajectory's energy whenever the search jumps to an unrelated structure. A real change of electronic state at a given structure shows against its single point, and is then listed as a doubt."}, "known_errors": ["This sort of step hasn't been checked against measurements. Where 17 of our saddles' energies from the gas were set against experiments, mostly for small molecules on silicon and metals, r²SCAN+rVV10 was off by 0.38 eV on average (70% of their mean size), and too low in 16. On the same structures the error was 0.30 eV (55%) in rev-vdW-DF2, 0.28 eV (51%) in RPBE.", "In 97 random steps of this kind, searched with one potential, a second search with twice the tries found a path more than 0.1 eV lower, or one with no barrier, in 16, where barriers averaged 0.9 eV. Three slower ones hadn't ended, and neither search can find a mechanism that wasn't among its routes.", "On our structures, mostly of non-metals, VASP's single points repeated 133 of r²SCAN+rVV10's barriers to 0.008 eV on average (1% of their mean size), and 159 reaction energies to 0.012 eV (1%). A finer k-mesh moved such values by under 0.01 eV on average (under 1%), and by 0.17 eV at most.", "Energies are electronic ones, extrapolated to no smearing, with no zero-point, thermal or entropy terms and no spin–orbit coupling. They hold for this slab and coverage, and the slab's size wasn't varied for this case."], "doubts": ["Some of these results are doubtful; see the notes after them."], "reacting_bonds": {"site_and_mechanism": "towards a Ru atom bonded to nine Ru", "bonds_to_break": ["Si65–H66"], "pairs_that_the_search_drew_together": ["H66–Ru62"]}, "outcome": "One saddle was found on the path.", "values": [{"quantity": "barrier"}, {"quantity": "reverse barrier"}, {"quantity": "reaction energy"}], "notes": ["A separate search over sites and conformers found no product of this equation alone that lies more than 0.05 eV below this path's."], "states": {"about": "All of these are r²SCAN+rVV10's, unless a key names another method. An atom's number is its place in the cell, and a bonded neighbour is any atom within about 1.3 times the sum of the covalent radii, which at a saddle can be a mere contact. Energies count from the surface before the step, with any arriving gas far away. An imaginary wavenumber is from DFT's curvature along a direction that the optimiser's model gave, so its size is a lower limit. Stiff vibrations are the harmonic ones above 1300 cm⁻¹, of the atoms around the reacting bonds alone. A d band's centre is taken from 10 eV below the Fermi level to 5 eV above. The dipole is the whole cell's, and is positive where its positive end is on top.", "in_order": [{"state": "the surface before the step", "is": "a minimum", "energy_eV": 0.0, "lengths_Å": {"Si65–H66": 1.87, "H66–Ru62": 3.08}, "stiff_vibrations_per_cm": [1797, 1799, 2208], "bonded_neighbours_Å": {"Ru62": "9 Ru at 2.55 to 2.72", "Si65": "H68 1.48, H69 1.87, H66 1.87, Ru55 2.33, Ru51 2.36, Ru56 2.36", "H66": "Ru51 1.67, Si65 1.87"}, "bader_charges_e": {"Ru62": -0.04, "Si65": 1.63, "H66": -0.31}, "work_function_eV": 4.88, "d_band_centres_from_the_fermi_level_eV": {"Ru62": -1.68}, "dipole_e_Å": 0.16}, {"state": "the path's start", "is": "a minimum", "energy_eV": -0.14, "lengths_Å": {"Si65–H66": 1.87, "H66–Ru62": 2.99}, "stiff_vibrations_per_cm": [1792, 2185], "bonded_neighbours_Å": {"Ru62": "9 Ru at 2.55 to 2.72", "Si65": "H68 1.49, H66 1.87, Ru55 2.35, Ru56 2.35, Ru51 2.35", "H66": "Ru51 1.67, Si65 1.87"}, "bader_charges_e": {"Ru62": -0.03, "Si65": 1.45, "H66": -0.31}, "work_function_eV": 4.94, "dipole_e_Å": 0.13, "other_bonds_since_the_reactants": "Ru53–H69 and Ru57–H69 formed, and Si65–H69 parted"}, {"state": "the saddle", "is": "a saddle", "energy_eV": -0.11, "lengths_Å": {"Si65–H66": 2.3, "H66–Ru62": 2.62}, "imaginary_wavenumber_per_cm": 345, "stiff_vibrations_per_cm": [1875, 2179], "bonded_neighbours_Å": {"Ru62": "9 Ru at 2.55 to 2.73", "Si65": "H68 1.49, Ru51 2.33, Ru55 2.35, Ru56 2.35", "H66": "Ru51 1.64"}, "bader_charges_e": {"Ru62": -0.01, "Si65": 1.37, "H66": -0.18}, "work_function_eV": 4.95, "dipole_e_Å": 0.12, "other_bonds_since_the_reactants": "Ru53–H69 and Ru57–H69 formed, and Si65–H69 parted"}, {"state": "the path's end", "is": "a minimum", "energy_eV": -0.25, "lengths_Å": {"Si65–H66": 3.14, "H66–Ru62": 1.95}, "stiff_vibrations_per_cm": [2160], "bonded_neighbours_Å": {"Ru62": "H66 1.95, 9 Ru at 2.58 to 2.72", "Si65": "H68 1.49, Ru51 2.34, Ru55 2.35, Ru56 2.35", "H66": "Ru51 1.80, Ru62 1.95, Ru63 1.95"}, "bader_charges_e": {"Ru62": 0.02, "Si65": 1.29, "H66": -0.27}, "work_function_eV": 4.98, "dipole_e_Å": 0.1, "other_bonds_since_the_reactants": "Ru53–H69, Ru57–H69 and Ru63–H66 formed, and Si65–H69 parted"}]}, "structures": {"about": "Positions in Å of the reacting groups and the atoms that hold them, with the vacuum along +z. The slab is periodic in its plane, so two bonded atoms may be printed a cell apart. The minima and saddles are r²SCAN+rVV10's.", "the path's start": "Ru51 -1.43 5.41 12.38; Ru55 1.39 5.42 12.39; Ru56 -0.01 7.85 12.39; Ru62 -2.71 3.09 12.30; Ru63 -4.08 5.45 12.30; Si65 -0.02 6.22 14.08; H66 -1.64 5.29 14.03; H68 -0.02 6.22 15.57", "the saddle": "Ru51 -1.44 5.40 12.39; Ru55 1.39 5.42 12.38; Ru56 -0.01 7.84 12.38; Ru62 -2.71 3.09 12.30; Ru63 -4.08 5.46 12.30; Si65 -0.05 6.21 14.07; H66 -2.03 5.06 13.89; H68 -0.09 6.18 15.56", "the path's end": "Ru51 -1.41 5.42 12.38; Ru55 1.40 5.42 12.38; Ru56 0.00 7.85 12.38; Ru62 -2.71 3.10 12.32; Ru63 -4.07 5.46 12.31; Si65 0.00 6.23 14.08; H66 -2.67 4.69 13.43; H68 -0.01 6.23 15.57"}, "notes_on_the_results": {"doubts": ["By the path's start, Si65–H69 parted too. The equation doesn't show that, and the energies include it."]}, "run_times": ["search for the lowest product with the learned potential PET-MAD and D3(BJ), 2 runs (69 atoms): 130 to 209 s each on 16 vCPUs (AMD EPYC, Intel Xeon).", "first guesses at the step's saddles with the learned potential PET-MAD and D3(BJ), 2 runs (69 atoms): 187 to 249 s each on 16 vCPUs (AMD EPYC).", "relaxations with a learned potential, and not DFT, 2 runs (69 atoms): 19 to 41 s each on one shared H100.", "checks of the proposed structures with the learned potential PET-MAD and D3(BJ), 3 runs (69 atoms): 20 to 45 s each on 8 vCPUs (AMD EPYC).", "r²SCAN+rVV10 relaxation in our DFT code, with the learned potential PET-MAD choosing the steps, 10 runs (64 to 69 atoms): 63 to 823 s each on 16 vCPUs (AMD EPYC, AMD EPYC 9755, Intel Xeon).", "r²SCAN+rVV10 single point in our DFT code, with a search for lower electronic states, 13 runs (64 to 69 atoms): 371 to 1,849 s each on 16 vCPUs (AMD EPYC, Intel Xeon).", "r²SCAN+rVV10 relaxation of a molecule in our DFT code, with the learned potential PET-MAD choosing the steps (5 atoms): 16 s on 8 vCPUs (AMD EPYC).", "r²SCAN+rVV10 single point of a molecule in our DFT code, with a search for lower electronic states (5 atoms): 19 s on 8 vCPUs (AMD EPYC).", "search for the step's paths with the learned potential PET-MAD and D3(BJ) (69 atoms): 1,218 s on 16 vCPUs (Intel Xeon).", "searches for saddles and their ends with a learned potential, and not DFT, 3 runs (69 atoms): 10 to 124 s each on one shared H100.", "turning groups about their bonds, with no energies: 2 s on 4 vCPUs (Intel Xeon).", "r²SCAN+rVV10 search for saddles and their ends in our DFT code, with the learned potential PET-MAD choosing the steps (69 atoms): 2,278 s on 16 vCPUs (AMD EPYC).", "rev-vdW-DF2 single point in our DFT code, with a search for lower electronic states (69 atoms): 240 s on 16 vCPUs (AMD EPYC).", "RPBE single point in our DFT code, with a search for lower electronic states (69 atoms): 599 s on 16 vCPUs (Intel Xeon).", "rev-vdW-DF2 single points on 3 structures in our DFT code, with a search for lower electronic states (69 atoms): 706 s on 16 vCPUs (AMD EPYC).", "RPBE single points on 3 structures in our DFT code, with a search for lower electronic states (69 atoms): 1,051 s on 16 vCPUs (Intel Xeon).", "r²SCAN+rVV10 force constants by finite differences in our DFT code, 4 runs (69 atoms): 1,032 to 2,312 s each on 16 vCPUs (AMD EPYC, Intel Xeon)."]}